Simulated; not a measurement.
{"formula": "Li(NH3)B3H8", "space_group": "Cc", "property": "Seebeck coefficient against doping and temperature", "of": {"carriers": "holes"}, "method": {"name": "Boltzmann equation at a constant relaxation time, on r²SCAN's bands with spin–orbit coupling and without rVV10", "program": "The DFT code and BoltzTraP2 26.3.1", "known_error": "In our only tests with gaps over 1 eV in r²SCAN, on three oxides and TiCoSb, whose gaps reach 2.2 eV, it fell short of all 14 measured coefficients, typically by a third."}, "notes": ["BoltzTraP2 interpolated the bands from 199 k-points that symmetry leaves distinct, and misses further points near the edges by about 1 meV.", "Each mass is that of one parabolic band with as many holes and the same conductivity or Seebeck coefficient.", "The values without an axis are for grains of all orientations side by side. In so low a symmetry the axes are the conductivity's principal ones, which are found anew at each doping and temperature.", "While one sign of carrier conducts, the coefficient depends on how the relaxation time changes with energy, and not on its length. The second set of values has scattering in proportion to the density of states, which in doped crystals missed measurements by more, nearly always falling short, and sometimes had the wrong sign.", "Doping only moves the Fermi level in the static crystal's bands, which is crude at 10²¹ per cm³. Phonon drag and polarons are left out, and whether the crystal can be so doped or so heated isn't calculated.", "The remaining notes are on the crystal's structure and ground state.", "The gap in r²SCAN+rVV10 is typically 20 to 30% too narrow, by our tests."], "caution": "Some of these results are doubtful; see the notes after them.", "structure": {"cell": {"a": 8.288, "b": 8.709, "c": 7.927, "beta": 109.76}, "sites": [["Li", "4a", 0, 0.1104, 0], ["B", "4a", 0.0521, 0.2383, 0.6235], ["B", "4a", 0.1317, 0.0704, 0.7589], ["B", "4a", 0.4072, 0.4011, 0.1602], ["N", "4a", 0.477, 0.1698, 0.5581], ["H", "4a", 0.065, 0.2408, 0.4767], ["H", "4a", 0.067, 0.3591, 0.6999], ["H", "4a", -0.0022, 0.3496, 0.1901], ["H", "4a", 0.1864, 0.0414, 0.2055], ["H", "4a", 0.1858, 0.0771, 0.9204], ["H", "4a", 0.2177, 0.1772, 0.7226], ["H", "4a", 0.332, 0.5063, 0.5473], ["H", "4a", 0.3339, 0.382, 0.2667], ["H", "4a", 0.3604, 0.1234, 0.4909], ["H", "4a", 0.3703, 0.2771, 0.0727], ["H", "4a", 0.5637, 0.1026, 0.528]], "relaxed_in": "r²SCAN+rVV10", "starting_structure": "a measured one from the Crystallography Open Database"}, "values": {"net_doping_per_cm3": [1e+18, 1e+19, 1e+20, 1e+21], "seebeck_coefficient_microvolt_per_K": {"300 K": [757, 559, 360, 159], "600 K": [797, 598, 400, 198], "900 K": [830, 632, 434, 235]}, "seebeck_coefficient_with_scattering_by_density_of_states_microvolt_per_K": {"300 K": [747, 549, 351, 158], "600 K": [803, 605, 406, 208], "900 K": [848, 650, 452, 255]}, "seebeck_coefficient_by_axis_microvolt_per_K": {"best conducting": {"300 K": [742, 544, 345, 161], "600 K": [800, 602, 403, 202], "900 K": [834, 636, 438, 241]}, "second": {"300 K": [759, 560, 362, 142], "600 K": [777, 579, 380, 177], "900 K": [807, 609, 410, 210]}, "third": {"300 K": [790, 592, 393, 188], "600 K": [822, 624, 425, 224], "900 K": [854, 656, 457, 256]}}, "conductivity_over_relaxation_time_1e18_per_ohm_m_s": {"300 K": [0.0044, 0.044, 0.43, 3.9], "600 K": [0.0028, 0.028, 0.28, 2.6], "900 K": [0.0021, 0.021, 0.21, 1.9]}, "conductivity_over_relaxation_time_by_axis_1e18_per_ohm_m_s": {"best conducting": {"300 K": [0.0055, 0.055, 0.54, 4.7], "600 K": [0.0035, 0.035, 0.35, 3.2], "900 K": [0.0026, 0.026, 0.26, 2.4]}, "second": {"300 K": [0.0053, 0.053, 0.52, 4.6], "600 K": [0.0031, 0.031, 0.31, 2.7], "900 K": [0.0021, 0.021, 0.2, 1.8]}, "third": {"300 K": [0.0023, 0.023, 0.23, 2.3], "600 K": [0.0019, 0.019, 0.19, 1.8], "900 K": [0.0016, 0.016, 0.16, 1.5]}}, "fermi_level_below_the_valence_band_top_eV": {"300 K": [-0.18, -0.12, -0.06, 0.01], "600 K": [-0.41, -0.29, -0.17, -0.04], "900 K": [-0.64, -0.47, -0.29, -0.1]}, "conductivity_mass_in_electron_masses": {"300 K": [6.4, 6.5, 6.5, 7.2], "600 K": [10, 10, 10, 11], "900 K": [14, 14, 14, 15]}, "seebeck_mass_in_electron_masses": {"300 K": [7.7, 7.7, 7.6, 6.6], "600 K": [5.2, 5.2, 5.2, 4.7], "900 K": [4.5, 4.5, 4.5, 4.3]}, "highest_power_factor_over_relaxation_time_1e10_W_per_m_K2_s": {"300 K": 10, "600 K": 10, "900 K": 11}, "doping_at_that_power_factor_per_cm3": {"300 K": 7e+20, "600 K": 1e+21, "900 K": 1e+21}, "seebeck_coefficient_at_that_power_factor_microvolt_per_K": {"300 K": 193, "600 K": 198, "900 K": 235}, "gap_of_these_bands_eV": 6.62}, "ground_state": {"method": "r²SCAN+rVV10", "program": "dft", "energy_above_hull_meV_per_atom": 78, "magnetic_order": "none"}, "notes_on_the_results": {"notes": ["The holes are so heavy that they may hop rather than move in bands, which the calculation assumes.", "The bands have a gap of 6.62 eV, against a gap of 6.62 eV without spin–orbit coupling.", "Within 0.3 eV of their top, the valence bands have maxima at the zone-boundary point k = (0.5, 0.5, −0.5) (one valley) and at the zone-boundary point k = (0.5, 0.5, 0) (2 valleys, 0.20 eV lower). Here k is in the reciprocal axes of the conventional cell. Valleys with a barrier of under 15 meV between them count as one.", "The highest power factor is sought among the dopings of 10¹⁷ to 10²¹ per cm³ that give the coefficient the carriers' own sign, and leave the Fermi level within 0.5 eV of the gap. At 600 and 900 K it is still rising at one of those limits.", "The remaining notes are on the crystal's structure and ground state.", "Its volume ends 11% smaller than in the measured structure from which it began. The calculation leaves out thermal and zero-point expansion."]}, "run_times": {"this_property": ["r²SCAN single point (32 atoms, 45 k-points): 11 s on 4 vCPUs (AMD EPYC).", "r²SCAN single point (32 atoms, 144 k-points): 9 s on 16 vCPUs (AMD EPYC).", "r²SCAN single point with band energies, 2 runs (32 atoms, 45 k-points): 7 s (bands at 54 k-points) and 13 s (bands at 106 k-points) on 16 vCPUs (AMD EPYC).", "r²SCAN+SOC single point with band energies, 3 runs (32 atoms, 45 k-points): from 11 s (bands at 7 k-points) to 58 s (bands at 177 k-points) on 16 vCPUs, summing to 88 s.", "BoltzTraP2, band interpolation and Boltzmann transport (32 atoms, 13 bands, 199 irreducible k-points): 5 s on 4 vCPUs (AMD EPYC).", "BoltzTraP2, band interpolation and search for valleys (32 atoms, 13 bands, 199 irreducible k-points): 2 s on 4 vCPUs (AMD EPYC).", "Together these used 32 vCPU-minutes."]}}